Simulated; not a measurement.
{"formula": "Rb2Li3GaS4", "space_group": "Ibam", "property": "spin–orbit splittings at the band edges", "method": {"name": "r²SCAN with spin–orbit coupling", "program": "dft", "known_error": "In our tests on 11 semiconductors with no atom heavier than tellurium, r²SCAN's split-off energies were typically 5% under the measured ones (in Carrier and Wei, arXiv:cond-mat/0403409), while its gaps are usually too narrow, and its spin splittings have had only one test against measurement (Sakano et al., arXiv:1205.3005)."}, "notes": ["The bands, and so the gap, were made self-consistent with spin–orbit coupling, with no atom moved.", "The crystal has an inversion, which with time reversal keeps every level twofold, so no band's spins are split.", "Coordinates of k are in the reciprocal axes of the conventional cell.", "The remaining notes are on the crystal's structure and ground state.", "The gap in r²SCAN is typically 20 to 30% too narrow, by our tests."], "structure": {"cell": {"a": 5.751, "b": 11.444, "c": 13.496}, "sites": [["Rb", "8j", 0.2405, 0.1247, 0], ["Li", "4a", 0, 0, 0.25], ["Li", "8g", 0, 0.2431, 0.25], ["Ga", "4b", 0.5, 0, 0.25], ["S", "16k", 0.2308, 0.3816, 0.1539]], "relaxed_in": "r²SCAN", "starting_structure": "a guess, made by putting other elements into another crystal's structure, and relaxing or resizing it with learned potentials"}, "values": {"r²SCAN_gap_without_the_coupling_eV": 3.73, "r²SCAN_gap_with_the_coupling_eV": 3.73, "valence_top_at": "zone-boundary point k = (0, 0, 1)", "conduction_bottom_at": "Γ", "valence_spin_splitting_meV": 0, "valence_spin_splitting_coefficient_α_eV_Å": 0, "conduction_spin_splitting_meV": 0, "conduction_spin_splitting_coefficient_α_eV_Å": 0}, "ground_state": {"method": "r²SCAN", "program": "dft", "energy_above_hull_meV_per_atom": 0, "magnetic_order": "none"}, "notes_on_the_results": {"notes": ["Without the coupling, neither edge is a threefold level that lies clear of the other bands, so no split-off energy is given."]}, "run_times": {"this_property": ["r²SCAN+SOC single point with band energies (20 atoms, 24 k-points, with a search for the band edges over many further k-points): 14 s on 16 vCPUs (AMD EPYC)."]}}